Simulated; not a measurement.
{"formula": "InSnVCl6", "space_group": "P312", "property": "magnetic ground state among collinear orders", "method": {"name": "r²SCAN+U+rVV10 (U = 1 eV on V)", "program": "dft", "known_error": "On oxides and halides with a U in our tests, it told rightly whether a magnet has a net moment or is an antiferromagnet in 158 of 184, missed measured ordered moments by 0.3 μB on average, and gave an order to 10 of 11 that really have none. Its competing phases and elements may have used any of our builds. Put on one zero, their energies agreed within 0.13 meV per atom in nine of ten, but about one magnetic run in fifty ended in another state."}, "notes": ["The moments are spins alone, and a site's is that within a sphere whose radius is about 0.4 of its atom's shortest bond.", "The values with spin–orbit coupling rest on a further run, with no atom moved and the spins started along c. All the others leave it out.", "In our tests on five chlorides and bromides, the gap in r²SCAN with a U was up to 1.5 eV too narrow."], "caution": "Some of these results are doubtful; see the notes after them.", "structure": {"cell": {"a": 6.878, "c": 6.386}, "sites": [["In", "1a", 0, 0, 0], ["Sn", "1d", "1/3", "2/3", 0.5], ["V", "1f", "2/3", "1/3", 0.5], ["Cl", "6l", 0.388, 0.0438, 0.7194]], "relaxed_in": "r²SCAN+U+rVV10 (U = 1 eV on V)", "starting_structure": "a calculated one from the Alexandria database"}, "values": {"magnetic_order": "ferromagnetic", "kind_of_order_is_decided_in_this_method": false, "net_moment_μB_per_formula_unit": 2.0, "magnetisation_T": 0.089, "site_moments_μB": {"V": 1.81}, "with_spin_orbit": {"sizes_of_spin_moments_μB": {"V": 1.81}, "net_spin_moment_μB_per_formula_unit": 2.0}, "without_it_on_the_same_k_points": {"sizes_of_spin_moments_μB": {"V": 1.81}, "net_spin_moment_μB_per_formula_unit": 2.0}, "list_of_orders": [{"order": "parallel spins", "energy_meV_per_magnetic_atom": 0}, {"order": "spins opposed in all of the V–V pairs at 6.39 Å and none at 6.88 Å", "energy_meV_per_magnetic_atom": 0.5}, {"order": "spins opposed in none of the V–V pairs at 6.39 Å and 1/3 at 6.88 Å", "energy_meV_per_magnetic_atom": 3.2}, {"order": "spins opposed in all of the V–V pairs at 6.39 Å and 2/3 at 6.88 Å", "energy_meV_per_magnetic_atom": 6.0}]}, "ground_state": {"method": "r²SCAN+U+rVV10", "program": "dft", "energy_above_hull_meV_per_atom": 137}, "notes_on_the_results": {"notes": ["By their coarse meshes of k-points, the list's energies can be several meV off.", "The magnetic order is undecided, since the lowest states are too close to rank with confidence. One of them has opposed spins and no net moment, and the values are for another.", "This is the lowest state found from six collinear starts. The list's distances and energies, per V, are from rougher runs with fewer k-points, on the structure relaxed from parallel spins. With the full k-points, and relaxed only where that promised a gain, the best other state lies 0.5 meV per V higher. The gap depends on the order: in r²SCAN+U+rVV10 and on the same k-points, another state, with opposed spins and no net moment, has a gap that is 0.17 eV wider. The list leaves out further states, from +6.4 up.", "The electrons with a U may settle in several states, and this is the lowest that a search found in this cell."]}}